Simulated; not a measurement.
{"material": "amorphous SiO₂/largely crystalline HfO₂ with an oxide layer of 50% Bi and 50% Zr", "family": "dipole layers between amorphous silica and largely crystalline hafnia", "design": {"dopant": "Bi", "codopant": "Zr", "share": 50}, "added_cations_1e14_per_cm2": {"Bi": 3.63, "Zr": 3.63}, "method": "Learned potentials made this structure. NEP89 quenched the two films, and PET-MAD relaxed them, and then, with every mass set to 25 u, melted the middle of the stack at 5000 K, held it at 3200 K for 4.5 ps, cooled it to 1400 K in 9 ps and then to 100 K, and relaxed it. r²SCAN at 500 eV (PAW, Γ point, dipole correction) then relaxed it for up to 12 steps, towards 0.12 eV/Å. Atoms tagged 0 stayed where the potentials put them, and those tagged 2 moved as one body. The undoped stacks' and crystalline oxides' values were calculated beforehand in the DFT code, with the same PAW files. A threshold shift is the vacuum step of a blank, which is the same stack with a layer of HfO₂, less this stack's.", "check_against_measurements": "This method missed its check: for six elements, differences between mean shifts were 0.32 V off, where 0.25 was allowed and predicting no change gives 0.44. That supports a large change's direction, and not its size. The other quantities are unchecked. No measured shift was compared for Bi. No measured shift was compared for Zr.", "limits": "There is no silicon channel, gate metal or fixed charge, and the layer was put at the interface by hand. The potentials have no explicit long-range electrostatics. PET-MAD's energies favour large dipoles more than r²SCAN's do, so it probably exaggerates differences between layers. The slab's free faces can set its gap. The melt's height is fixed by an assumed volume for each oxide, which the added thickness mostly repeats.", "note": "This is one small glass. Its step scatters from glass to glass by 0.6 to 1.2 V, depending on the layer, so only the mean of many is a prediction. A state's shares are as the DFT code divides it among the atoms, and another division would give other shares.", "zero_of_the_shifts": "The blank only adds HfO₂ to HfO₂, which should shift nothing, yet its vacuum step lies 0.26 ± 0.05 V from that of the stack with no layer, for an unknown cause. So the zero of these shifts is unsure by about that much, and those from the blank were mostly more negative than the measured ones.", "threshold_shift_of_all_cells_V": {"mean": -0.333, "standard_error": 0.068, "cells": 127, "mean_from_the_stack_with_no_layer": -0.069}, "r2SCAN": {"vacuum_step_hafnia_less_silica_eV": -0.55, "slab_gap_eV": 3.558, "highest_filled_state_shares": {"O": 0.96, "Si": 0.0, "Hf": 0.04, "Zr": 0.0, "Bi": 0.0}, "lowest_empty_state_shares": {"O": 0.41, "Si": 0.01, "Hf": 0.09, "Zr": 0.08, "Bi": 0.42}, "threshold_shift_V": -0.476, "largest_force_left_eV_per_angstrom": 0.218, "dopants": {"Bi": {"effective_coordination_number": 3.73, "oxygen_bond_angstrom": 2.191, "share_of_its_oxygens_on_Si": 0.0, "share_of_its_oxygens_on_Hf": 1.0}, "Zr": {"effective_coordination_number": 5.18, "oxygen_bond_angstrom": 2.07, "share_of_its_oxygens_on_Si": 0.39, "share_of_its_oxygens_on_Hf": 0.61}}, "Si_O_Si_bridges": 41, "oxygens_on_one_Si": 14, "O_O_bonds": 0}, "structure_from_the_learned_potentials": {"cell_angstrom": [10.5, 10.5, 29.0], "elements": "O Si O Si O O O O O O Si O Si O O O O Si O Si O O O Si O O Si O O O O Si Si Si O O Si O Si O O O O O O O Si Si Si O Si O Si Si O Si O O O O Si O Si Si O O O O O O Si O O Hf O O O O O O O Hf O O Hf O O Hf Hf Hf Hf O O O O O Hf O O O O O Hf O Hf Hf Hf O Hf O Hf Hf O O O Hf O Hf Hf O O O O Hf O O O O O O Hf O O Hf O O Hf O O Hf Hf O O O Zr O Bi O O Zr O O Zr O O O Bi O O Bi O Bi O O O Zr", "tags": "1000110001011011010110111001100111110001110011100010011110000100000001001121121222111222111222112121122121211221121121122122122221122211211222111111111111111111111111", "positions_angstrom": [[1.193, 3.018, 10.238], [8.499, 0.38, 6.286], [6.005, 5.307, 7.879], [9.253, 5.872, 6.821], [7.563, 2.312, 11.768], [7.031, 3.843, 9.73], [2.183, 1.842, 8.067], [8.112, 10.235, 7.729], [0.698, 2.908, 6.147], [6.89, 8.731, 8.983], [9.8, 2.844, 6.994], [9.344, 6.907, 13.047], [0.972, 1.83, 9.174], [5.594, 0.103, 7.26], [0.418, 4.691, 12.172], [2.25, 9.206, 15.228], [1.512, 9.627, 7.736], [8.124, 6.58, 12.036], [10.091, 1.973, 8.33], [8.355, 7.938, 9.171], [4.434, 3.722, 9.709], [7.318, 10.379, 5.274], [6.656, 0.776, 9.785], [4.287, 3.391, 11.304], [6.411, 0.022, 12.346], [7.854, 5.862, 5.989], [1.434, 7.113, 5.972], [8.875, 0.108, 11.28], [2.629, 8.343, 9.748], [1.994, 0.681, 5.706], [9.397, 4.352, 7.36], [10.175, 9.916, 10.563], [4.47, 7.896, 17.368], [1.394, 3.504, 11.767], [10.289, 2.047, 15.22], [8.055, 4.925, 12.014], [5.011, 2.874, 6.071], [5.503, 6.865, 5.771], [4.252, 7.87, 5.779], [8.218, 7.034, 10.504], [3.176, 9.807, 11.887], [0.748, 0.498, 10.026], [9.069, 6.907, 8.085], [4.816, 9.271, 5.063], [9.578, 8.976, 9.414], [2.406, 7.408, 12.377], [7.127, 3.812, 11.348], [2.5, 8.381, 8.127], [2.096, 2.129, 6.462], [8.59, 2.023, 6.264], [2.205, 8.624, 11.323], [5.71, 4.23, 5.49], [5.738, 3.947, 8.755], [1.164, 2.481, 14.467], [9.358, 4.686, 15.296], [7.392, 0.762, 11.28], [1.151, 2.292, 12.84], [1.685, 7.072, 7.592], [0.053, 6.23, 5.853], [9.991, 10.393, 5.98], [1.025, 9.971, 6.206], [4.367, 1.892, 11.905], [6.66, 10.376, 8.442], [6.28, 5.552, 6.278], [3.852, 8.416, 7.246], [5.303, 1.534, 5.189], [3.381, 3.003, 6.037], [5.571, 2.79, 7.616], [1.128, 8.597, 5.377], [2.936, 4.048, 11.856], [5.718, 0.02, 5.637], [2.946, 6.941, 5.286], [4.754, 0.602, 15.075], [6.438, 7.812, 14.528], [6.461, 9.302, 22.117], [3.07, 4.658, 18.54], [6.479, 5.42, 18.16], [6.458, 4.055, 22.118], [10.187, 1.829, 18.536], [8.211, 3.729, 23.929], [8.211, 8.981, 23.93], [4.709, 5.17, 22.412], [3.986, 9.432, 17.593], [2.247, 8.166, 19.705], [9.991, 10.369, 19.151], [9.959, 9.303, 22.114], [1.217, 1.287, 23.877], [8.209, 10.418, 22.404], [2.326, 5.126, 16.479], [2.873, 9.969, 19.381], [2.896, 0.237, 16.33], [9.963, 1.329, 21.923], [4.711, 1.287, 23.876], [2.957, 4.056, 22.119], [8.203, 5.726, 20.262], [7.403, 9.438, 15.232], [4.711, 10.417, 22.405], [4.721, 10.323, 20.236], [1.208, 3.727, 23.937], [7.686, 3.197, 16.712], [4.277, 4.091, 16.511], [6.46, 6.58, 21.927], [2.959, 7.833, 23.508], [9.402, 4.912, 18.019], [2.959, 2.58, 23.504], [5.012, 4.113, 18.44], [9.96, 2.583, 23.505], [4.785, 5.279, 20.285], [2.862, 6.336, 19.771], [1.205, 8.98, 23.931], [1.21, 5.168, 22.411], [10.018, 6.21, 19.456], [6.574, 0.218, 17.648], [2.962, 1.333, 21.916], [8.25, 0.151, 20.155], [6.442, 6.627, 19.849], [4.706, 3.727, 23.932], [6.37, 0.73, 19.628], [2.963, 7.528, 14.272], [9.963, 4.052, 22.118], [8.203, 1.29, 23.874], [1.262, 6.401, 17.897], [1.216, 6.54, 23.881], [1.208, 10.419, 22.403], [2.376, 1.621, 15.052], [2.964, 6.583, 21.924], [2.958, 9.308, 22.122], [9.959, 6.579, 21.927], [8.212, 6.539, 23.882], [4.719, 8.576, 13.979], [7.696, 8.836, 17.377], [6.458, 1.33, 21.918], [4.711, 8.977, 23.93], [6.461, 7.831, 23.509], [1.418, 9.968, 17.727], [3.452, 7.02, 16.489], [9.96, 7.835, 23.506], [3.69, 5.652, 14.353], [8.565, 7.245, 16.513], [6.458, 2.582, 23.502], [8.212, 5.169, 22.409], [4.71, 6.536, 23.886], [5.896, 7.928, 16.627], [1.198, 0.161, 20.254], [7.898, 5.318, 16.598], [1.488, 4.067, 14.767], [5.118, 4.247, 14.547], [0.627, 9.014, 11.505], [6.503, 5.77, 15.091], [10.496, 5.529, 13.911], [9.222, 10.102, 17.304], [6.822, 7.239, 12.7], [4.527, 0.184, 12.966], [5.752, 2.513, 19.214], [9.876, 8.173, 18.938], [1.137, 5.333, 20.306], [1.647, 2.723, 19.195], [7.03, 8.353, 19.179], [5.616, 4.147, 11.935], [6.816, 0.953, 15.664], [1.262, 6.571, 15.118], [0.477, 8.19, 16.808], [4.578, 7.236, 18.843], [1.196, 3.584, 17.268], [3.002, 1.37, 18.211], [9.721, 2.993, 16.89]]}, "structure_after_r2SCAN": {"cell_angstrom": [10.5, 10.5, 29.0], "elements": "O Si O Si O O O O O O Si O Si O O O O Si O Si O O O Si O O Si O O O O Si Si Si O O Si O Si O O O O O O O Si Si Si O Si O Si Si O Si O O O O Si O Si Si O O O O O O Si O O Hf O O O O O O O Hf O O Hf O O Hf Hf Hf Hf O O O O O Hf O O O O O Hf O Hf Hf Hf O Hf O Hf Hf O O O Hf O Hf Hf O O O O Hf O O O O O O Hf O O Hf O O Hf O O Hf Hf O O O Zr O Bi O O Zr O O Zr O O O Bi O O Bi O Bi O O O Zr", "tags": "1000110001011011010110111001100111110001110011100010011110000100000001001121121222111222111222112121122121211221121121122122122221122211211222111111111111111111111111", "positions_angstrom": [[1.184, 3.176, 10.059], [8.499, 0.38, 6.286], [6.005, 5.307, 7.879], [9.253, 5.872, 6.821], [7.694, 2.376, 11.707], [7.046, 3.86, 9.699], [2.183, 1.842, 8.067], [8.112, 10.235, 7.729], [0.698, 2.908, 6.147], [6.902, 8.748, 9.001], [9.8, 2.844, 6.994], [9.318, 7.042, 13.0], [0.974, 1.874, 9.156], [5.594, 0.103, 7.26], [0.433, 4.972, 11.874], [2.549, 9.587, 15.013], [1.512, 9.627, 7.736], [8.102, 6.655, 11.999], [10.091, 1.973, 8.33], [8.382, 7.963, 9.156], [4.404, 3.77, 9.64], [7.318, 10.379, 5.274], [6.668, 0.812, 9.761], [4.228, 3.364, 11.205], [6.402, 0.212, 12.347], [7.854, 5.862, 5.989], [1.434, 7.113, 5.972], [8.86, 0.107, 11.262], [2.618, 8.359, 9.766], [1.994, 0.681, 5.706], [9.397, 4.352, 7.36], [10.177, 9.968, 10.54], [4.766, 8.405, 17.074], [1.368, 3.731, 11.555], [10.737, 2.289, 15.162], [7.938, 5.006, 12.039], [5.011, 2.874, 6.071], [5.503, 6.865, 5.771], [4.252, 7.87, 5.779], [8.279, 7.025, 10.457], [3.213, 9.481, 12.171], [0.757, 0.578, 10.066], [9.069, 6.907, 8.085], [4.816, 9.271, 5.063], [9.609, 9.009, 9.389], [2.153, 7.254, 12.36], [7.136, 3.834, 11.31], [2.5, 8.381, 8.127], [2.096, 2.129, 6.462], [8.59, 2.023, 6.264], [2.141, 8.532, 11.345], [5.71, 4.23, 5.49], [5.738, 3.947, 8.755], [1.442, 2.782, 14.19], [9.818, 5.107, 15.106], [7.412, 0.832, 11.249], [1.033, 2.56, 12.632], [1.685, 7.072, 7.592], [0.053, 6.23, 5.853], [9.991, 10.393, 5.98], [1.025, 9.971, 6.206], [4.203, 1.825, 11.67], [6.66, 10.376, 8.442], [6.28, 5.552, 6.278], [3.852, 8.416, 7.246], [5.303, 1.534, 5.189], [3.381, 3.003, 6.037], [5.571, 2.79, 7.616], [1.128, 8.597, 5.377], [2.938, 4.146, 11.735], [5.718, 0.02, 5.637], [2.946, 6.941, 5.286], [4.99, 0.939, 14.954], [6.914, 8.201, 14.42], [6.746, 9.876, 21.807], [3.39, 5.221, 18.222], [6.796, 5.927, 17.877], [6.744, 4.629, 21.808], [10.529, 2.417, 18.403], [8.497, 4.303, 23.619], [8.496, 9.554, 23.62], [4.994, 5.743, 22.102], [4.178, 9.905, 17.298], [2.385, 8.665, 19.464], [10.275, 10.932, 18.862], [10.245, 9.877, 21.803], [1.503, 1.86, 23.566], [8.495, 10.992, 22.093], [2.668, 5.54, 16.197], [3.142, 10.417, 19.116], [3.113, 0.725, 16.095], [10.248, 1.902, 21.612], [4.997, 1.86, 23.566], [3.242, 4.63, 21.809], [8.501, 6.31, 19.967], [7.775, 9.963, 14.996], [4.996, 10.991, 22.094], [4.973, 10.842, 19.936], [1.493, 4.301, 23.627], [8.055, 3.67, 16.456], [4.589, 4.431, 16.273], [6.745, 7.153, 21.617], [3.245, 8.407, 23.198], [9.731, 5.487, 17.798], [3.245, 3.154, 23.194], [5.338, 4.627, 18.179], [10.246, 3.156, 23.194], [5.078, 5.81, 19.979], [3.135, 6.872, 19.466], [1.491, 9.554, 23.621], [1.495, 5.741, 22.101], [10.311, 6.796, 19.195], [6.798, 0.667, 17.383], [3.248, 1.907, 21.606], [8.537, 0.688, 19.869], [6.726, 7.164, 19.547], [4.991, 4.301, 23.622], [6.648, 1.209, 19.336], [3.289, 7.907, 14.014], [10.248, 4.626, 21.808], [8.488, 1.864, 23.564], [1.577, 6.97, 17.622], [1.501, 7.113, 23.57], [1.494, 10.993, 22.093], [2.744, 1.872, 14.48], [3.25, 7.157, 21.614], [3.244, 9.881, 21.812], [10.245, 7.152, 21.617], [8.497, 7.112, 23.572], [5.069, 8.881, 13.944], [8.074, 9.355, 17.167], [6.744, 1.903, 21.608], [4.996, 9.55, 23.62], [6.746, 8.404, 23.198], [1.61, 10.437, 17.451], [3.814, 7.453, 16.192], [10.246, 8.409, 23.196], [3.956, 5.987, 14.153], [8.67, 7.762, 16.02], [6.743, 3.155, 23.192], [8.497, 5.742, 22.099], [4.996, 7.11, 23.576], [6.219, 8.492, 16.418], [1.51, 0.726, 19.949], [8.306, 5.766, 16.356], [1.794, 4.367, 14.441], [5.48, 4.671, 14.355], [0.618, 9.078, 11.502], [6.781, 6.186, 14.986], [10.903, 5.944, 13.611], [9.379, 10.877, 17.08], [6.819, 7.419, 12.577], [4.521, 0.324, 13.01], [6.056, 3.003, 18.906], [9.952, 8.713, 18.467], [1.421, 5.854, 19.995], [1.989, 3.228, 18.981], [7.263, 8.913, 18.929], [5.593, 4.018, 11.862], [7.076, 1.392, 15.416], [1.612, 6.946, 14.944], [0.823, 8.646, 16.438], [4.828, 7.809, 18.582], [1.504, 4.08, 17.032], [3.233, 1.828, 17.895], [10.061, 3.399, 16.658]]}, "run_times": ["melt and quench of 2 cells with the learned potential PET-MAD, 64 runs (166 atoms): 2,964 to 5,564 s each on 4 vCPUs (AMD EPYC).", "r²SCAN relaxation, 128 runs (166 atoms): 110 to 725 s each on 16 vCPUs (AMD EPYC, Intel Xeon).", "HSE06 single point, 4 runs (166 atoms): 494 to 808 s each on 16 vCPUs (AMD EPYC, Intel Xeon)."]}